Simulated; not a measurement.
{"material": "amorphous SiO₂/largely crystalline HfO₂ with an oxide layer of 75% Na and 25% Tb", "family": "dipole layers between amorphous silica and largely crystalline hafnia", "design": {"dopant": "Na", "codopant": "Tb", "share": 25}, "added_cations_1e14_per_cm2": {"Na": 5.44, "Tb": 1.81}, "method": "Learned potentials made this structure. NEP89 quenched the two films, and PET-MAD relaxed them, and then, with every mass set to 25 u, melted the middle of the stack at 5000 K, held it at 3200 K for 4.5 ps, cooled it to 1400 K in 9 ps and then to 100 K, and relaxed it. r²SCAN in our DFT code at 500 eV (PAW, Γ point, dipole correction) then relaxed it for up to 12 steps, towards 0.12 eV/Å. Atoms tagged 0 stayed where the potentials put them, and those tagged 2 moved as one body. The undoped stacks' and crystalline oxides' values were calculated beforehand in our DFT code, with the same PAW files. A threshold shift is the vacuum step of a blank, which is the same stack with a layer of HfO₂, less this stack's. The learned potential is poor for open 4f shells, so it melted Y in place of Tb, and only the DFT relaxation tells the two apart. There Tb is trivalent, with its 4f electrons held in the core, so their levels are left out of the gap.", "check_against_measurements": "This method missed its check: for six elements, differences between mean shifts were 0.32 V off, where 0.25 was allowed and predicting no change gives 0.44. That supports a large change's direction, and not its size. The other quantities are unchecked. No measured shift was compared for Na. No measured shift was compared for Tb.", "limits": "There is no silicon channel, gate metal or fixed charge, and the layer was put at the interface by hand. The potentials have no explicit long-range electrostatics. PET-MAD's energies favour large dipoles more than r²SCAN's do, so it probably exaggerates differences between layers. The slab's free faces can set its gap. The melt's height is fixed by an assumed volume for each oxide, which the added thickness mostly repeats.", "note": "This is one small glass. Its step scatters from glass to glass by 0.6 to 1.2 V, depending on the layer, so only the mean of many is a prediction. A state's shares are as our DFT code divides it among the atoms, and another division would give other shares.", "caution": "Some of these results are doubtful; see the notes after them.", "zero_of_the_shifts": "The blank only adds HfO₂ to HfO₂, which should shift nothing, yet its vacuum step lies 0.26 ± 0.05 V from that of the stack with no layer, for an unknown cause. So the zero of these shifts is unsure by about that much, and those from the blank were mostly more negative than the measured ones.", "threshold_shift_of_all_cells_V": {"mean": -1.317, "standard_error": 0.083, "cells": 126, "mean_from_the_stack_with_no_layer": -1.059}, "r2SCAN": {"vacuum_step_hafnia_less_silica_eV": -0.708, "slab_gap_eV": 3.313, "highest_filled_state_shares": {"O": 0.95, "Si": 0.05, "Hf": 0.0, "Tb": 0.0, "Na": 0.01}, "lowest_empty_state_shares": {"O": 0.57, "Si": 0.06, "Hf": 0.23, "Tb": 0.03, "Na": 0.11}, "threshold_shift_V": -0.816, "largest_force_left_eV_per_angstrom": 0.116, "dopants": {"Na": {"effective_coordination_number": 4.07, "oxygen_bond_angstrom": 2.348, "share_of_its_oxygens_on_Si": 0.48, "share_of_its_oxygens_on_Hf": 0.72}, "Tb": {"effective_coordination_number": 5.16, "oxygen_bond_angstrom": 2.274, "share_of_its_oxygens_on_Si": 0.6, "share_of_its_oxygens_on_Hf": 0.5}}, "Si_O_Si_bridges": 41, "oxygens_on_one_Si": 14, "O_O_bonds": 0}, "structure_from_the_learned_potentials": {"cell_angstrom": [10.5, 10.5, 28.0], "elements": "O Si Si O O O Si O O O O Si O Si Si O Si Si O O O Si Si O O O O O O O O O Si O O O Si Si O O O Si O O O O Si O Si O Si O O O O Si O O Si Si O O Si Si O O Si O Si O O O Hf O O Hf O O Hf O O O Hf Hf Hf O O Hf O O Hf O O Hf O O O Hf O O O O O O Hf Hf O O O O O O O O O O O Hf Hf O O O O O O Hf Hf O O Hf O O Hf Hf Hf O O O O Hf O Hf Hf Hf O Tb O Na Na Na Na Na Tb O O O O Na", "tags": "11011110011110101111101110110111100101000000001100000110011111001001000012212211222112212211122211111112211121121222122111212212221122222111122111111111111111", "positions_angstrom": [[1.5, 2.453, 9.413], [1.716, 8.133, 9.332], [0.545, 3.571, 8.724], [3.179, 2.034, 7.559], [0.061, 4.617, 9.932], [5.576, 4.549, 12.177], [6.943, 4.068, 11.492], [4.433, 6.752, 5.137], [5.133, 9.379, 5.633], [9.044, 8.71, 13.048], [4.937, 5.63, 9.371], [10.08, 6.117, 10.375], [7.881, 0.443, 13.178], [8.955, 9.348, 6.773], [5.023, 9.2, 11.666], [5.259, 4.156, 5.193], [9.293, 5.331, 12.987], [7.998, 9.559, 12.2], [2.094, 8.265, 13.509], [6.892, 3.998, 9.89], [5.597, 1.718, 13.9], [8.358, 6.497, 8.027], [3.319, 7.21, 13.265], [4.361, 0.005, 12.341], [8.165, 5.033, 11.849], [4.256, 7.725, 7.574], [8.698, 6.429, 9.602], [8.586, 5.78, 14.348], [6.817, 6.023, 7.95], [4.237, 7.856, 12.066], [10.211, 6.299, 12.01], [6.528, 8.93, 12.229], [5.548, 0.436, 9.348], [9.848, 2.943, 7.749], [9.446, 10.3, 7.987], [2.834, 5.768, 12.671], [4.066, 5.213, 5.571], [3.216, 2.419, 9.06], [5.896, 3.523, 7.603], [5.955, 1.586, 5.678], [10.474, 4.151, 5.46], [6.244, 3.152, 6.057], [1.408, 8.662, 7.81], [2.59, 8.597, 5.57], [10.284, 9.016, 5.848], [8.441, 7.936, 7.347], [4.132, 1.182, 13.414], [9.742, 1.409, 10.051], [6.064, 0.06, 6.291], [7.864, 3.404, 5.87], [1.165, 8.214, 6.277], [2.559, 4.74, 5.123], [1.379, 4.453, 7.626], [7.153, 0.767, 9.518], [4.442, 1.523, 9.851], [1.242, 4.994, 6.075], [0.971, 6.608, 6.106], [2.635, 6.786, 9.28], [7.164, 1.89, 13.569], [8.751, 0.356, 9.507], [5.204, 9.521, 10.102], [8.712, 9.656, 10.725], [9.262, 3.897, 6.535], [3.867, 6.323, 8.364], [1.964, 9.32, 10.354], [5.434, 0.229, 7.791], [4.122, 8.143, 5.976], [0.378, 7.461, 9.978], [6.134, 4.733, 8.664], [9.126, 5.378, 7.177], [7.634, 10.082, 6.134], [3.843, 5.244, 7.17], [1.8, 9.732, 15.185], [5.69, 7.53, 21.06], [5.689, 10.253, 20.867], [0.836, 2.037, 17.615], [9.19, 7.529, 21.059], [7.442, 5.043, 22.822], [9.219, 4.141, 15.541], [0.53, 0.028, 13.783], [9.192, 10.253, 20.867], [0.439, 2.602, 22.872], [9.19, 3.75, 22.448], [9.28, 5.043, 18.7], [7.273, 1.946, 17.564], [3.939, 5.044, 22.822], [9.188, 2.279, 21.059], [3.852, 6.844, 16.686], [3.939, 7.852, 22.874], [7.44, 2.602, 22.877], [9.263, 10.1, 18.797], [9.009, 0.661, 17.008], [0.011, 8.577, 15.625], [9.191, 8.999, 22.45], [0.44, 7.852, 22.873], [0.441, 10.294, 22.824], [5.746, 3.126, 18.146], [2.052, 4.733, 18.77], [0.251, 3.019, 15.948], [0.155, 8.735, 18.425], [0.244, 3.67, 18.809], [7.467, 5.876, 19.173], [9.73, 5.784, 16.817], [0.439, 5.044, 22.822], [2.191, 3.749, 22.448], [6.348, 9.208, 17.281], [5.541, 5.768, 16.8], [3.893, 5.797, 19.046], [7.44, 10.292, 22.824], [3.422, 3.774, 9.993], [7.682, 1.142, 19.254], [9.192, 5.003, 20.864], [3.306, 0.59, 14.644], [2.191, 10.252, 20.867], [5.691, 5.004, 20.866], [5.691, 2.279, 21.061], [4.647, 8.333, 17.682], [5.691, 3.75, 22.449], [7.44, 6.415, 21.348], [0.469, 6.2, 19.148], [10.094, 4.009, 13.472], [0.327, 0.959, 19.233], [2.191, 2.278, 21.059], [7.735, 8.864, 18.573], [3.94, 2.603, 22.874], [3.94, 1.163, 21.35], [5.739, 5.007, 18.615], [7.441, 7.851, 22.876], [2.189, 5.003, 20.865], [2.19, 8.999, 22.449], [7.215, 8.781, 15.606], [2.098, 5.815, 17.058], [0.439, 6.414, 21.347], [5.691, 9.0, 22.45], [0.439, 1.164, 21.349], [2.19, 7.53, 21.057], [3.94, 10.293, 22.825], [1.702, 0.48, 16.727], [2.573, 2.975, 17.981], [0.562, 7.35, 17.118], [2.33, 8.272, 16.522], [7.439, 1.164, 21.35], [3.94, 6.415, 21.348], [3.695, 4.201, 11.838], [7.373, 2.649, 12.146], [0.566, 9.038, 12.105], [5.973, 0.608, 16.897], [6.594, 6.819, 14.67], [2.294, 9.538, 18.698], [4.021, 1.721, 16.74], [1.219, 0.636, 8.0], [9.876, 2.807, 11.559], [8.972, 9.914, 15.064], [8.332, 3.722, 17.366], [3.325, 2.506, 12.839], [7.886, 2.563, 14.851], [4.14, 7.025, 14.655], [1.244, 2.308, 14.074]]}, "structure_after_r2SCAN": {"cell_angstrom": [10.5, 10.5, 28.0], "elements": "O Si Si O O O Si O O O O Si O Si Si O Si Si O O O Si Si O O O O O O O O O Si O O O Si Si O O O Si O O O O Si O Si O Si O O O O Si O O Si Si O O Si Si O O Si O Si O O O Hf O O Hf O O Hf O O O Hf Hf Hf O O Hf O O Hf O O Hf O O O Hf O O O O O O Hf Hf O O O O O O O O O O O Hf Hf O O O O O O Hf Hf O O Hf O O Hf Hf Hf O O O O Hf O Hf Hf Hf O Tb O Na Na Na Na Na Tb O O O O Na", "tags": "11011110011110101111101110110111100101000000001100000110011111001001000012212211222112212211122211111112211121121222122111212212221122222111122111111111111111", "positions_angstrom": [[1.527, 2.479, 9.438], [1.728, 8.113, 9.312], [0.545, 3.571, 8.724], [3.153, 1.952, 7.566], [0.07, 4.608, 9.915], [5.743, 4.412, 12.18], [7.106, 3.963, 11.456], [4.433, 6.752, 5.137], [5.133, 9.379, 5.633], [9.191, 8.561, 12.948], [4.943, 5.634, 9.371], [10.091, 6.099, 10.364], [8.051, 0.29, 13.108], [8.955, 9.348, 6.773], [5.187, 9.02, 11.588], [5.259, 4.156, 5.193], [9.495, 5.193, 12.95], [8.149, 9.43, 12.119], [2.355, 8.055, 13.492], [6.944, 3.99, 9.859], [5.799, 1.577, 13.854], [8.358, 6.497, 8.027], [3.565, 7.001, 13.214], [4.581, -0.161, 12.288], [8.371, 4.893, 11.797], [4.256, 7.725, 7.574], [8.706, 6.428, 9.604], [8.782, 5.571, 14.32], [6.817, 6.023, 7.95], [4.419, 7.667, 11.983], [10.345, 6.248, 11.996], [6.699, 8.763, 12.113], [5.556, 0.345, 9.352], [9.848, 2.943, 7.749], [9.446, 10.3, 7.987], [3.009, 5.58, 12.636], [4.066, 5.213, 5.571], [3.231, 2.34, 9.064], [5.896, 3.523, 7.603], [5.955, 1.586, 5.678], [10.474, 4.151, 5.46], [6.244, 3.152, 6.057], [1.408, 8.662, 7.81], [2.59, 8.597, 5.57], [10.284, 9.016, 5.848], [8.441, 7.936, 7.347], [4.35, 1.007, 13.364], [9.713, 1.463, 9.966], [6.064, 0.06, 6.291], [7.864, 3.404, 5.87], [1.165, 8.214, 6.277], [2.559, 4.74, 5.123], [1.379, 4.453, 7.626], [7.147, 0.71, 9.55], [4.406, 1.382, 9.862], [1.242, 4.994, 6.075], [0.971, 6.608, 6.106], [2.614, 6.749, 9.251], [7.366, 1.741, 13.504], [8.76, 0.346, 9.49], [5.278, 9.378, 10.022], [8.818, 9.619, 10.645], [9.262, 3.897, 6.535], [3.867, 6.323, 8.364], [2.026, 9.269, 10.348], [5.434, 0.229, 7.791], [4.122, 8.143, 5.976], [0.386, 7.442, 9.952], [6.134, 4.733, 8.664], [9.126, 5.378, 7.177], [7.634, 10.082, 6.134], [3.843, 5.244, 7.17], [2.059, 9.503, 15.141], [6.068, 7.2, 20.95], [6.067, 9.924, 20.756], [1.119, 1.776, 17.498], [9.568, 7.2, 20.948], [7.82, 4.714, 22.711], [9.512, 3.922, 15.464], [0.749, -0.195, 13.764], [9.57, 9.923, 20.757], [0.817, 2.273, 22.761], [9.568, 3.421, 22.338], [9.641, 4.773, 18.606], [7.624, 1.681, 17.467], [4.317, 4.714, 22.712], [9.566, 1.949, 20.948], [4.173, 6.579, 16.609], [4.317, 7.522, 22.763], [7.817, 2.272, 22.767], [9.625, 9.83, 18.69], [9.422, 0.467, 16.921], [0.279, 8.336, 15.559], [9.569, 8.67, 22.34], [0.818, 7.522, 22.763], [0.818, 9.965, 22.714], [6.09, 2.856, 18.025], [2.408, 4.444, 18.655], [0.523, 2.758, 15.821], [0.51, 8.455, 18.342], [0.592, 3.392, 18.71], [7.832, 5.601, 19.073], [10.082, 5.517, 16.712], [0.817, 4.715, 22.712], [2.568, 3.42, 22.338], [6.648, 8.939, 17.178], [5.885, 5.525, 16.689], [4.258, 5.497, 18.926], [7.818, 9.963, 22.714], [3.562, 3.688, 9.959], [8.029, 0.851, 19.141], [9.569, 4.674, 20.754], [3.541, 0.386, 14.586], [2.568, 9.923, 20.757], [6.068, 4.674, 20.755], [6.068, 1.949, 20.951], [4.941, 8.086, 17.611], [6.068, 3.421, 22.338], [7.817, 6.085, 21.238], [0.836, 5.913, 19.037], [10.36, 3.895, 13.384], [0.694, 0.672, 19.129], [2.568, 1.949, 20.949], [8.115, 8.596, 18.375], [4.318, 2.273, 22.764], [4.317, 0.834, 21.24], [6.106, 4.734, 18.495], [7.818, 7.522, 22.765], [2.567, 4.674, 20.755], [2.568, 8.67, 22.339], [7.457, 8.504, 15.49], [2.442, 5.538, 16.952], [0.817, 6.084, 21.237], [6.069, 8.671, 22.34], [0.816, 0.834, 21.238], [2.567, 7.201, 20.947], [4.318, 9.964, 22.715], [2.026, 0.201, 16.696], [2.883, 2.709, 17.816], [0.9, 7.085, 17.022], [2.646, 8.005, 16.405], [7.817, 0.835, 21.24], [4.317, 6.085, 21.237], [3.874, 4.027, 11.818], [7.54, 2.53, 12.087], [0.758, 8.769, 12.139], [6.354, 0.348, 16.752], [6.801, 6.561, 14.585], [2.636, 9.304, 18.573], [4.375, 1.473, 16.643], [1.169, 0.649, 8.007], [10.057, 2.707, 11.542], [9.214, 9.69, 14.997], [8.666, 3.469, 17.292], [3.528, 2.314, 12.782], [8.133, 2.37, 14.777], [4.43, 6.779, 14.564], [1.473, 2.068, 13.96]]}, "notes_on_the_results": {"known_limit": "Where our DFT code holds a lanthanide's 4f shell in the core, it uses pslibrary's PAW files with an added f projector. That projector was set by agreement with VASP, so a repeat in VASP isn't wholly independent. "}, "run_times": ["melt and quench of 2 cells with the learned potential PET-MAD, 64 runs (158 atoms): 2,491 to 6,196 s each on 4 vCPUs (AMD EPYC, Intel Xeon).", "r²SCAN relaxation in our DFT code, 127 runs (158 atoms): 100 to 1,220 s each on 16 vCPUs (AMD EPYC, Intel Xeon).", "HSE06 single point in our DFT code, 4 runs (158 atoms): 748 to 918 s each on 16 vCPUs (Intel Xeon)."]}